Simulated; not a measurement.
{"formula": "La2PdPt3P4", "space_group": "P-4m2", "property": "electric field gradients and quadrupole couplings", "method": {"name": "r²SCAN", "program": "dft", "known_error": "In our tests on 74 crystals, 83 quadrupole couplings of various elements lay typically 10% from the measured ones, and within 25% four times in five, though small ones can be far off."}, "notes": ["The gradients are for atoms at rest. Vzz is the tensor's principal value of largest size. A coupling is the size of eQVzz/h, for the isotope's tabulated quadrupole moment Q (Stone, IAEA, INDC(NDS)-0833, 2021). A site's number counts its element's sites in the structure's order.", "Spin–orbit coupling is left out, which can move the gradients at and beside Pt. In our tests it moved some heavy elements' by next to nothing, and Bi's in Bi₂Se₃ by over half."], "caution": "Some of these results are doubtful; see the notes after them.", "values": {"sites": {"La": {"Vzz_1e21_V_per_m2": -3.2, "asymmetry": 0.45, "Vzz_axis": "along c (towards a neighbouring Pt)", "isotope": "139La", "quadrupole_coupling_size_MHz": 16.0, "highest_NQR_line_MHz": 3.35}, "Pd": {"Vzz_1e21_V_per_m2": null}, "Pt1": {"Vzz_1e21_V_per_m2": null}, "Pt2": {"Vzz_1e21_V_per_m2": null}, "P1": {"Vzz_1e21_V_per_m2": -2.83, "asymmetry": 0.0}, "P2": {"Vzz_1e21_V_per_m2": -2.92, "asymmetry": 0.0}, "P3": {"Vzz_1e21_V_per_m2": -2.03, "asymmetry": 0.41}}}, "structure": {"cell": {"a": 4.351, "c": 9.524}, "sites": [["La", "2g", 0, 0.5, 0.2518], ["Pd", "1a", 0, 0, 0], ["Pt", "1b", 0.5, 0.5, 0], ["Pt", "2g", 0, 0.5, 0.6108], ["P", "1c", 0.5, 0.5, 0.5], ["P", "1d", 0, 0, 0.5], ["P", "2g", 0, 0.5, 0.8667]], "relaxed_in": "r²SCAN", "starting_structure": "a calculated one from the Alexandria database"}, "ground_state": {"method": "r²SCAN", "program": "dft", "energy_above_hull_meV_per_atom": 59, "magnetic_order": "none"}, "notes_on_the_results": {"notes": ["In 10²¹ V/m², Vzz comes out as +0.73 (asymmetry 0.00) at Pd, −4.59 (asymmetry 0.00) at Pt1 and −5.27 (asymmetry 0.17) at Pt2. That isn't given as a value, since it's what is left of large parts that cancel, on which our codes have disagreed.", "At P1, P2 and P3, a coarser mesh of k-points may change the gradient by up to a quarter, or by 0.04 × 10²¹ V/m² where it is small."]}, "run_times": {"this_property": ["r²SCAN single point with electric field gradients (10 atoms, 2,250 k-points): 25 s on 16 vCPUs (AMD EPYC).", "r²SCAN single point with electric field gradients (10 atoms, 1,024 k-points): 61 s on 4 vCPUs (AMD EPYC).", "Together these used 11 vCPU-minutes."]}}